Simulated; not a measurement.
{"formula": "Rb2LiLa(BO3)2", "space_group": "P2_1/c", "property": "surface energy and band edges", "of": {"face": "(0 1 0)", "termination": "2 O, with B at 0.76 Å beneath it as cut"}, "method": {"name": "r²SCAN on a slab, with HSE06 for the band edges that are marked so", "program": "dft", "known_error": "In our tests on ten faces, ionisation energies were on average 0.4 eV off in HSE06 and 0.8 in r²SCAN, and up to 1.1 and 1.7 too low (MgO), and seven faces' affinities 0.3 and 0.4 eV off on average, and up to 0.9 and 1.2; the surface energy is untested."}, "notes": ["The band edges are the crystal's own, and leave out the face's states in the gap.", "The cut isn't flat, but goes round some atoms.", "The cut breaks 10.8 Rb–O (2.97 to 3.18 Å), 5.4 La–O (2.46 to 2.68 Å) and 2.7 B–O (1.38 Å) bonds per nm², for the two new faces together.", "The slab is bare and stoichiometric. A learned potential (PET-OMat) chose its cut and starting positions, from which r²SCAN relaxed it, with its middle held. A reconstruction may have been missed.", "The remaining notes are on the crystal's structure and ground state.", "The gap in r²SCAN is typically 20 to 30% too narrow, by our tests."], "caution": "Some of these results are doubtful; see the notes after them.", "structure": {"cell": {"a": 7.233, "b": 9.775, "c": 10.201, "beta": 90.81}, "sites": [["Rb", "4e", 0.18, 0.0774, 0.0808], ["Rb", "4e", 0.2548, 0.0895, 0.4569], ["Li", "4e", 0.0583, 0.1544, 0.756], ["La", "4e", 0.3562, 0.7336, 0.2601], ["B", "4e", 0.1765, 0.7279, 0.0048], ["B", "4e", 0.3458, 0.0659, 0.7695], ["O", "4e", 0.087, 0.6817, 0.8939], ["O", "4e", 0.0873, 0.7172, 0.61], ["O", "4e", 0.1956, 0.5152, 0.2981], ["O", "4e", 0.3177, 0.2044, 0.7473], ["O", "4e", 0.3693, 0.7196, 0.0097], ["O", "4e", 0.4805, 0.5093, 0.7423]], "relaxed_in": "r²SCAN", "starting_structure": "a measured one from the Crystallography Open Database", "slab": {"atoms": 144, "thickness_A": 29.3, "surface_cell": {"a": 7.23, "b": 10.2, "gamma": 89.2}}}, "values": {"surface_energy_J_per_m2": 0.99, "ionisation_energy_eV": 5.56, "electron_affinity_eV": 0.8, "ionisation_energy_hse06_eV": 6.4, "electron_affinity_hse06_eV": 0.58, "gap_at_face_eV": 3.04, "filled_surface_states_above_valence_top_eV": 1.17, "empty_surface_states_below_conduction_bottom_eV": 0.54, "tensile_surface_stress_averaged_over_directions_N_per_m": -0.1, "outer_atoms_move_out_from_slab_middle_A": {"O": {"least": -0.46, "greatest": 0.15}}}, "ground_state": {"method": "r²SCAN", "program": "dft", "energy_above_hull_meV_per_atom": 0, "magnetic_order": "none"}, "notes_on_the_results": {"notes": ["Relaxing moves O atoms by up to 1.8 Å, so the values are of a face that has rearranged, and may no longer end as it was cut.", "The lowest of the face's empty states lies only 1.35 eV under the vacuum level, and so may reach well outside the face.", "The face's states suggest that broken B–O bonds are left dangling, and a face that rebonds can have a far lower energy and other band edges.", "Another cut of this face, which the learned potential puts about as low or lower, wasn't calculated to the end or failed a check."]}, "run_times": {"this_property": ["The learned potential PET-OMat, first guess at the structure, which DFT may not use (48 atoms): 18 s on 4 vCPUs (Intel Xeon).", "The learned potential PET-OMat, screening and relaxations of candidate slabs, 4 runs: from 4.0 min (at most 128 atoms, 1 face) to 20 min (at most 200 atoms, 7 faces) on 16 vCPUs (AMD EPYC), summing to 41 min.", "r²SCAN relaxation in a fixed cell, 6 runs (cell with vacuum): from 48 s (96 atoms, 6 k-points, 10 steps) to 2.7 min (240 atoms, 2 k-points, 7 steps) on 16 vCPUs, summing to 9.2 min.", "r²SCAN single point, 18 runs: from 7 s (48 atoms, 18 k-points) to 20 min (144 atoms, 48 k-points, cell with vacuum) on 16 vCPUs, summing to 52 min.", "r²SCAN single point with band energies, 4 runs: from 22 s (48 atoms, 12 k-points, bands at 1 k-point) to 4.4 min (240 atoms, 6 k-points, bands at 12 k-points, cell with vacuum) on 16 vCPUs, summing to 8.2 min.", "HSE06 single point (48 atoms, 12 k-points): 37 s on 32 vCPUs (Intel Xeon).", "HSE06 single point, 3 runs (cell with vacuum): from 1.8 min (96 atoms, 4 k-points) to 3.0 min (144 atoms, 2 k-points) on 16 vCPUs (AMD EPYC), summing to 7.0 min.", "Together these used 32 vCPU-hours.", "These runs were for 5 cuts of its faces together."]}}